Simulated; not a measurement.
{"formula": "CuOsBr6", "space_group": "C2/m", "property": "Mössbauer parameters", "of": {"nucleus": "189Os"}, "method": {"name": "r²SCAN+rVV10", "program": "dft", "known_error": "These runs use the DFT code's usual PAW data, as the ground state did."}, "notes": ["The parameters are for atoms at rest. Velocities are for the γ ray of 36.2 keV. They are calculated without the U, on the structure and in the magnetic order that r²SCAN+U+rVV10 gave. The coupling is eQVzz, for the ground level's tabulated quadrupole moment Q of +860 mb (Stone, IAEA, INDC(NDS)-0833, 2021).", "The hyperfine field rests on the calculated magnetic order, leaves out its orbital and dipolar parts, which can be as large, and isn't given as a value. It has hardly been tested at this nucleus, and may be several times off.", "The isomer shift is against a source of ¹⁸⁹Ir, from the density at the nucleus by a straight line that is fitted to the measured shifts of 5 sites. So few sites, none of them in an alloy, make the known error itself unsure, and three of them are complex ions, which we calculated in salts of our own choice. We haven't compared this nucleus's calculated couplings with measured ones.", "Spin–orbit coupling is left out, which can move the gradients at and beside Os. In our tests it moved some heavy elements' by next to nothing, and Bi's in Bi₂Se₃ by over half.", "The gradients are those of the magnetic state, whose order, uneven filling of the orbitals or slight distortion can give a site a gradient or an asymmetry that the structure's symmetry forbids.", "The gradient at Os depends on how its open d shell is filled, which spin–orbit coupling, left out here, can change. In our tests on four salts of Fe with nearly degenerate d orbitals, the splittings were mostly 1.6 to 3 times too large.", "The remaining notes are on the crystal's structure and ground state.", "The magnetic orders were compared without spin–orbit coupling, which is strong on Os, and can change which is lowest.", "r²SCAN+U+rVV10 can choose the wrong magnetic order, or give one to a crystal that really has none."], "caution": "The crystal's structure or ground state is in some doubt; see the notes after the results.", "values": {"sites": {"Os": {"isomer_shift_mm_per_s": 1.04, "quadrupole_coupling_mm_per_s": 11.93, "Vzz_1e21_V_per_m2": 16.7, "asymmetry": 0.16, "Vzz_axis": "towards a neighbouring Br", "contact_hyperfine_field_T": null}}}, "structure": {"cell": {"a": 6.59, "b": 10.792, "c": 7.227, "beta": 123}, "sites": [["Cu", "2a", 0, 0, 0], ["Os", "2c", 0, 0, 0.5], ["Br", "4i", 0.4386, 0, 0.7189], ["Br", "8j", 0.0028, 0.1557, 0.2432]], "relaxed_in": "r²SCAN+U+rVV10 (U = 3 eV on Cu)", "starting_structure": "a calculated one from the Alexandria database"}, "ground_state": {"method": "r²SCAN+U+rVV10", "program": "dft", "energy_above_hull_meV_per_atom": 19, "magnetic_order": "antiferromagnetic"}, "notes_on_the_results": {"notes": ["At Os the calculation gives a contact hyperfine field of size 39.9 T.", "By Löwdin's projections in the DFT code, Os's d orbitals hold 6.58 electrons, and dxy + dx²−y² − (dxz + dyz)/2 − dz² is +0.52, with z along the axis of Vzz. These counts move charge from anions to cations, so they compare only between sites with like neighbours, and to about 0.03 electron. A positive imbalance makes Vzz more positive, but uneven p orbitals, which aren't counted, often outweigh it.", "The remaining notes are on the crystal's structure and ground state.", "The crystal's relaxation moved far from the starting structure.", "The electrons with a U may settle in several states, and this is the lowest that a search found in this cell.", "The crystal has moments on Os, which has no U, and in our tests on such compounds the gap in r²SCAN+U+rVV10 was typically a third of HSE06's."]}, "run_times": {"this_property": ["r²SCAN+rVV10 single point with electric field gradients (32 atoms, 54 k-points, spin-polarised): 27 s on 16 vCPUs (Intel Xeon).", "r²SCAN+rVV10 single point, 3 runs (32 atoms, spin-polarised): from 53 s (12 k-points) to 1.9 min (54 k-points) on 16 vCPUs (Intel Xeon), summing to 4.6 min.", "Together these used 81 vCPU-minutes."]}}